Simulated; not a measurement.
{"formula": "LaNi2O4", "space_group": "C2/c", "property": "relaxed structure and formation energy", "method": {"name": "r²SCAN+U (U = 2.4 eV on Ni)", "program": "dft", "known_error": "On oxides and halides with a U in our tests, it missed measured formation enthalpies by 0.03 eV per atom and volumes by 1% on average. Its competing phases and elements may have used one too. Put on one zero, their energies agreed within 0.13 meV per atom in nine of ten, but about one magnetic run in fifty ended in another state."}, "notes": ["A learned potential took the relaxation's first steps, and DFT finished it. No distortion of lower symmetry was looked for, except any that an order of spins or orbitals brings, so the crystal may be unstable against one.", "The hull is built from a list of measured and predicted phases of these elements, in the same method. Most of those were relaxed by a learned potential and then loosely by DFT, which in a few left the potential's cell as it was.", "The energies of the metals with a U, and of O₂, F₂ and Cl₂, each have a shift that is fitted to measured formation enthalpies.", "A label such as Ni1 counts that element's sites, in the structure's order.", "The formation energy is relative to double hcp La, Ni's fitted energy and O₂'s fitted energy.", "In our tests on oxides of divalent Mn or Ni, the gap in r²SCAN with a U was mostly too narrow, by up to 1.8 eV.", "r²SCAN+U can choose the wrong magnetic order, or give one to a crystal that really has none.", "With a U, an order of the d orbitals can distort a crystal far more than it really does."], "caution": "Some of these results are doubtful; see the notes after them.", "values": {"formation_energy_eV_per_atom": -1.974, "energy_above_hull_meV_per_atom": 148, "band_gap_eV": 0.89, "gap_is_direct": true, "least_direct_gap_eV": 0.89, "density_g_per_cm3": 6.33, "volume_Å3_per_atom": 12.01, "magnetic_order": "ferromagnetic", "kind_of_order_is_decided_in_this_method": true, "net_moment_μB_per_formula_unit": 3.0, "dimensions_of_bonding": 3, "is_polar": false, "nearest_neighbours_Å": {"Ni–O": 1.81, "La–O": 2.4}, "neighbours": {"La": "8 O at 2.40 to 2.62 Å", "Ni1": "4 O (2 at 1.81 and 2 at 1.87 Å) [NiO₄ square]", "Ni2": "6 O (2 at 1.98, 2 at 2.06 and 2 at 2.47 Å)", "O1": "3 Ni (1 at 1.87, 1 at 1.98 and 1 at 2.47 Å, the nearest two 120° apart) and 2 La at 2.50 and 2.57 Å", "O2": "2 Ni at 1.81 and 2.06 Å (107° apart) and 2 La at 2.40 and 2.62 Å"}, "shortest_distances_of_other_pairs_Å": {"Ni–Ni": 2.93, "La–Ni": 3.28, "La–La": 3.79}, "lowest_mixture_of_other_formulas": [{"formula": "LaNiO3", "space_group": "R-3c", "share_of_atoms": 0.714, "formation_energy_eV_per_atom": -2.478, "structure_is_from": "the Materials Project"}, {"formula": "NiO", "space_group": "Fm-3m", "share_of_atoms": 0.286, "formation_energy_eV_per_atom": -1.234, "structure_is_from": "the Materials Project"}], "energy_above_that_mixture_meV_per_atom": 148}, "structure": {"cell": {"a": 7.595, "b": 9.852, "c": 5.862, "beta": 129.94}, "sites": [["La", "4e", 0, 0.3708, 0.25], ["Ni", "4a", 0, 0, 0], ["Ni", "4c", 0.25, 0.25, 0], ["O", "8f", 0.1054, 0.1795, 0.5988], ["O", "8f", 0.2143, 0.4338, 0.8058]], "relaxed_in": "r²SCAN+U (U = 2.4 eV on Ni)", "before_relaxation": {"source": "a guess, made by putting other elements into another crystal's structure, and relaxing or resizing it with learned potentials", "space_group": "I4_1/a", "origin_choice": 2, "cell": {"a": 5.819, "c": 9.644}, "sites": [["La", "4a", 0, 0.25, 0.125], ["Ni", "8d", 0, 0, 0.5], ["O", "16f", 0.1415, 0.0219, 0.327]]}}, "notes_on_the_results": {"notes": ["The crystal's relaxation began in space group I4_1/a with 14 atoms in the primitive cell, and didn't keep that symmetry.", "Another structure of this formula, one built by analogy with a form of LaPd₂O₄, in space group P-1, lies 17 meV per atom above the crystal.", "The gap depends on the magnetic order: on the k-points of the final runs in r²SCAN+U, an order with opposed spins at +1.3 meV per Ni has a gap about 0.4 eV wider than the given order's.", "Occupations of the d shells' natural orbitals, out of 1 for each spin, with U = 2.4 eV on Ni: Ni1, majority 1.00 × 3, 0.97, 0.63 and minority 1.00, 0.99, 0.96, 0.43, 0.21; Ni2, majority 1.00 × 2, 0.99 × 2, 0.98 and minority 0.99 × 2, 0.98, 0.21, 0.10.", "The electrons with a U may settle in several states, and this is the lowest that a search found in this cell. The orbitals with a U have less symmetry than the starting structure, and the atoms were free to follow.", "The band gap is direct, at the zone-boundary point k = (0, 1, 0). Both edges of the gap belong to the majority spin. Here k is in the reciprocal axes of the conventional cell."]}, "run_times": {"relaxation_and_ground_state": ["The learned potential PET-OMat, first guess at the structure, which DFT may not use (14 atoms): 9 s on 4 vCPUs (AMD EPYC).", "r²SCAN+U single point, 9 runs (14 atoms): from 11 s (36 k-points, spin-polarised, light settings) to 2.6 min (6×6×6 k-mesh, spin-polarised, light settings) on 4 vCPUs (AMD EPYC), summing to 6.9 min.", "r²SCAN+U single point, 43 runs (spin-polarised): from 9 s (14 atoms, 5×5×5 k-mesh, light settings) to 2.5 min (56 atoms, 45 k-points, light settings) on 16 vCPUs, summing to 28 min.", "r²SCAN+U search for the lowest filling of the orbitals, 4 runs (14 atoms, spin-polarised, light settings): from 32 s to 9.2 min (both of those: 3×3×3 k-mesh) on 4 vCPUs (AMD EPYC), summing to 18 min.", "r²SCAN+U relaxation, 8 runs (spin-polarised): from 19 s (14 atoms, 5×5×5 k-mesh, 2 steps) to 7.8 min (28 atoms, 128 k-points, 19 steps) on 16 vCPUs, summing to 14 min.", "r²SCAN+U single point (28 atoms, 75 k-points, spin-polarised, light settings): 10 min on 16 vCPUs (AMD EPYC).", "r²SCAN+U single point with band energies, 2 runs (14 atoms, 252 k-points, spin-polarised): 25 s (bands at 7 k-points) and 66 s (bands at 375 k-points) on 16 vCPUs (AMD EPYC).", "Together these used 16 vCPU-hours."]}}